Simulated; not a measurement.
{"formula": "CsBa(BH4)3", "space_group": "P2_12_12", "property": "band gap", "method": {"name": "HSE06, without phonons or spin–orbit coupling, but for the values that name the coupling", "program": "dft"}, "notes": ["HSE06's band edges were sought on its k-mesh, at points where the ground state's bands lie at or near their edges, and where its own levels pointed to a narrower gap. So a place that symmetry doesn't fix is usually taken from those bands, and is only rough.", "Coordinates of k are in the reciprocal axes of the conventional cell."], "values": {"band_gap_eV": 7.29, "gap_type": "indirect, but nearly direct", "valence_top_at": "zone-boundary point k = (0, 0, 0.5)", "conduction_bottom_at": "near k = (0, 0.27, 0)", "least_direct_gap_eV": 7.31, "least_direct_gap_at": "near k = (0, 0.25, 0)", "band_gap_with_spin_orbit_eV": 7.28}, "structure": {"cell": {"a": 8.026, "b": 8.139, "c": 6.489}, "sites": [["Cs", "2a", 0, 0, 0.0469], ["Ba", "2b", 0, 0.5, 0.4957], ["B", "2b", 0, 0.5, 0.9965], ["B", "4c", 0.169, 0.833, 0.5903], ["H", "4c", 0.0324, 0.7948, 0.6549], ["H", "4c", 0.0692, 0.604, 0.1031], ["H", "4c", 0.1053, 0.4318, 0.8898], ["H", "4c", 0.1798, 0.8041, 0.4049], ["H", "4c", 0.1852, 0.9796, 0.6205], ["H", "4c", 0.2219, 0.2549, 0.3204]], "relaxed_in": "r²SCAN", "starting_structure": "a guess, made by putting other elements into another crystal's structure, and relaxing or resizing it with learned potentials"}, "ground_state": {"method": "r²SCAN", "program": "dft", "energy_above_hull_meV_per_atom": 0, "band_gap_eV": 6.5, "magnetic_order": "none"}, "notes_on_the_results": {"notes": ["The gap with spin–orbit coupling is HSE06's, less the 0.01 eV that the coupling takes from the gap in r²SCAN on this structure."], "on_the_method": {"known_error": "In our tests on 19 crystals other than halides to which it gave over 6 eV, HSE06 missed the measured gap, mostly an edge of absorption, by 0.65 eV on average, and was usually too narrow."}}, "run_times": {"this_property": ["HSE06 single point with band energies (34 atoms, 3×3×3 k-mesh, bands at 12 k-points): 26 s on 16 vCPUs (AMD EPYC).", "r²SCAN+SOC single point with band energies (34 atoms, 24 k-points, with a search for the band edges over many further k-points): 65 s on 16 vCPUs (AMD EPYC).", "Together these used 24 vCPU-minutes.", "Of these, the runs added for a study of the band edges with spin–orbit coupling (methods run: r²SCAN+SOC) used 17 vCPU-minutes.", "A calculation may also rest on runs that weren't added for it."]}}